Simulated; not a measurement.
{"formula": "Hg2Co2O2(SO4)2·H2O", "space_group": "Pbcm", "property": "relaxed structure and formation energy", "method": {"name": "r²SCAN+U (U = 2.3 eV on Co)", "program": "dft", "known_error": "On oxides and halides with a U in our tests, it missed measured formation enthalpies by 0.03 eV per atom and volumes by 1% on average. Its competing phases and elements may have used any of our builds. Put on one zero, their energies agreed within 0.13 meV per atom in nine of ten, but about one magnetic run in fifty ended in another state."}, "notes": ["The values with spin–orbit coupling rest on a further run, with no atom moved and the spins started along c. All the others leave it out.", "The hull is built from a list of measured and predicted phases of these elements, in the same method. Most of those were relaxed by a learned potential and then loosely by DFT, which in a few left the potential's cell as it was.", "The energies of the metals with a U, and of O₂, F₂ and Cl₂, each have a shift that is fitted to measured formation enthalpies.", "A label such as Hg1 counts that element's sites, in the structure's order.", "Our list of phases has no other structure of this formula, so none was compared.", "Its gap is called direct or indirect in the zone of the magnetic cell, which is twice as large as the crystal's primitive cell and folds its bands.", "In our tests on oxides, the gap in r²SCAN with a U missed measured ones by 0.5 eV on average, and was about as often too wide as too narrow.", "r²SCAN+U can choose the wrong magnetic order, or give one to a crystal that really has none."], "caution": "Some of these results are doubtful; see the notes after them.", "values": {"formation_energy_eV_per_atom": -1.294, "energy_above_hull_meV_per_atom": 0, "band_gap_eV": 2.35, "gap_is_direct": true, "least_direct_gap_eV": 2.35, "density_g_per_cm3": 5.63, "volume_Å3_per_atom": 11.83, "magnetic_order": "antiferromagnetic", "kind_of_order_is_decided_in_this_method": true, "net_moment_μB_per_formula_unit": 0.0, "formation_energy_with_spin_orbit_eV_per_atom": -1.293, "band_gap_with_spin_orbit_eV": 2.36, "dimensions_of_bonding": 3, "is_polar": false, "nearest_neighbours_Å": {"H–O": 0.99, "S–O": 1.47, "Hg–O": 2.03, "Co–O": 2.05}, "neighbours": {"Hg1": "4 O (1 at 2.03, 1 at 2.04 and 2 at 2.88 Å, the nearest two 179° apart) [HgO₄, with angles of 69, 73, 110 and 179°; 2 more O at 3.00 Å]", "Hg2": "6 O (2 at 2.06 to 2.08 and 4 at 2.63 to 2.79 Å, the nearest two 175° apart)", "Co": "6 O at 2.05 to 2.18 Å [CoO₆ octahedron, angles 81 to 98°]", "H": "1 O at 0.99 Å, facing 1 O at 1.65 Å (O–H···O 163°)", "S": "4 O (1 at 1.47, 2 at 1.48 and 1 at 1.49 Å)", "O1": "2 H at 0.99 Å (101° apart) and 2 Co at 2.18 Å (Co–O–Co 119°)", "O2 and O3": "2 Hg at 2.03 to 2.08 Å and 2 Co at 2.12 to 2.15 Å", "O4": "1 S at 1.47 Å and 1 Hg at 2.79 Å (S–O–Hg 132°)", "O5 and O7": "1 S at 1.48 to 1.49 Å, 1 Co at 2.05 to 2.06 Å (S–O–Co 139 to 140°) and 1 Hg at 2.63 to 2.88 Å", "O6": "1 S at 1.48 Å and 1 Co at 2.08 Å (S–O–Co 137°)"}, "shortest_distances_of_other_pairs_Å": {"Co–Co": 3.24, "Hg–Hg": 3.27, "Hg–Co": 3.43}, "lowest_mixture_of_other_formulas": [{"formula": "CoSO4·H2O", "space_group": "C2/c", "share_of_atoms": 0.474, "formation_energy_eV_per_atom": -1.431, "structure_is_from": "the Materials Project"}, {"formula": "Hg3O2(SO4)", "space_group": "P3_1", "share_of_atoms": 0.263, "formation_energy_eV_per_atom": -0.977, "structure_is_from": "the Materials Project"}, {"formula": "Co3O4", "space_group": "Fd-3m", "share_of_atoms": 0.092, "formation_energy_eV_per_atom": -1.309, "structure_is_from": "the Materials Project"}, {"formula": "Hg2SO4", "space_group": "P2/c", "share_of_atoms": 0.092, "formation_energy_eV_per_atom": -1.135, "structure_is_from": "the Materials Project"}, {"formula": "CoSO4", "space_group": "Cmcm", "share_of_atoms": 0.079, "formation_energy_eV_per_atom": -1.553, "structure_is_from": "the Materials Project"}], "energy_above_that_mixture_meV_per_atom": -11}, "measured": ["Measured at an unlisted temperature: a = 6.130 Å, b = 11.268 Å and c = 12.967 Å (Weil, Zeitschrift für anorganische und allgemeine Chemie 630, 921, 2004; COD 1536385). The relaxed volume is 0.3% larger. In the measured cell, the relaxed fractional coordinates put every atom but H within 0.06 Å of its measured place, and every H within 0.20 Å. A measured place of H is often rough, above all where it was found with X-rays, which hardly see H and put it too near the atom that it is bonded to.", "Measured: volume 11.78 Å³/atom (diffraction)."], "structure": {"cell": {"a": 6.106, "b": 11.285, "c": 13.042}, "sites": [["Hg", "4d", 0.0267, 0.1726, 0.25], ["Hg", "4d", 0.2959, 0.9221, 0.25], ["Co", "8e", 0.4775, 0.6694, 0.1257], ["H", "8e", 0.1922, 0.6914, 0.5296], ["S", "8e", 0.2325, 0.0884, 0.578], ["O", "4c", 0.7046, 0.25, 0], ["O", "4d", 0.2827, 0.7378, 0.25], ["O", "4d", 0.3357, 0.1034, 0.25], ["O", "8e", 0.0077, 0.13, 0.5964], ["O", "8e", 0.253, 0.5336, 0.1192], ["O", "8e", 0.2871, 0.0914, 0.0323], ["O", "8e", 0.3871, 0.1649, 0.6364]], "relaxed_in": "r²SCAN+U (U = 2.3 eV on Co)", "before_relaxation": {"source": "a measured one from the Crystallography Open Database", "space_group": "Pbcm", "cell": {"a": 6.13, "b": 11.268, "c": 12.967}, "sites": [["Hg", "4d", 0.0257, 0.1713, 0.25], ["Hg", "4d", 0.2957, 0.9209, 0.25], ["Co", "8e", 0.4786, 0.6691, 0.1259], ["H", "8e", 0.219, 0.692, 0.522], ["S", "8e", 0.2315, 0.0886, 0.5785], ["O", "4c", 0.7076, 0.25, 0], ["O", "4d", 0.2824, 0.7367, 0.25], ["O", "4d", 0.3337, 0.1026, 0.25], ["O", "8e", 0.0082, 0.1279, 0.5993], ["O", "8e", 0.2556, 0.533, 0.1176], ["O", "8e", 0.2806, 0.0948, 0.032], ["O", "8e", 0.3852, 0.1652, 0.6365]]}}, "notes_on_the_results": {"notes": ["DFT reaches this structure both by itself and after a learned potential has taken the relaxation's first steps. No distortion of lower symmetry was looked for, except any that an order of spins or orbitals brings, so the crystal may be unstable against one.", "Through its 4 O, Hg1 shares edges with 2 Co, and corners with 2 Hg (Hg–O–Hg 106 to 113°), 2 Co and 2 S. Through its 6 O, Hg2 shares edges with 2 Co, and corners with 2 Hg (Hg–O–Hg 106 to 113°), 2 Co and 4 S. Through its 6 O, Co shares edges with 2 Hg and 1 Co, and corners with 2 Hg, 1 Co (Co–O–Co 119°) and 3 S. Through its 4 O, S shares corners with 3 Hg and 3 Co.", "The formation energy is relative to solid Hg, Co's fitted energy, H₂ molecules, orthorhombic S₈ and O₂'s fitted energy.", "The relaxed crystal is itself among the listed phases, one from the Materials Project, and the Materials Project or the COD lists a sample in its space group.", "Occupations of the d shells' natural orbitals, out of 1 for each spin, with U = 2.3 eV on Co: Co, majority 1.00 × 3, 0.99 × 2 and minority 0.99 × 2, 0.10 × 2, 0.03.", "The electrons with a U may settle in several states, and this is the lowest that a search found in this cell."]}, "run_times": {"relaxation_and_ground_state": ["The learned potential PET-OMat, first guess at the structure, which DFT may not use (76 atoms): 18 s on 4 vCPUs (AMD EPYC).", "r²SCAN+U single point, 50 runs: from 14 s (76 atoms, 12 k-points, light settings) to 8.7 min (76 atoms, 72 k-points, spin-polarised) on 16 vCPUs, summing to 61 min.", "r²SCAN+U search for the lowest filling of the orbitals, 3 runs (spin-polarised, light settings): from 2.3 min (152 atoms, 2 k-points) to 27 min (76 atoms, 4 k-points) on 16 vCPUs, summing to 57 min.", "r²SCAN+U relaxation, 2 runs (76 atoms, spin-polarised, 7 steps): 47 s (12 k-points) and 95 s (8 k-points) on 16 vCPUs.", "r²SCAN+U single point with band energies, 3 runs (152 atoms, spin-polarised): from 2.8 min (4 k-points, bands at 14 k-points) to 8.0 min (36 k-points, bands at 33 k-points) on 16 vCPUs (Intel Xeon), summing to 17 min.", "r²SCAN+U+SOC single point with band energies, 2 runs (152 atoms, 4 k-points, bands at 14 k-points): 8.0 to 8.2 min each on 16 vCPUs (AMD EPYC).", "Together these used 41 vCPU-hours."]}}